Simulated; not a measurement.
{"formula": "Ca2MgCu4Ge3", "space_group": "P-4m2", "property": "relaxed structure and formation energy", "method": {"name": "r²SCAN", "program": "dft", "known_error": "On alloys and other crystals with few anions or none in our tests, it missed measured formation enthalpies by 0.05 eV per atom and volumes by 1.5% on average. Its competing phases and elements may have used any of our builds. Put on one zero, their energies agreed within 0.13 meV per atom in nine of ten, but about one magnetic run in fifty ended in another state."}, "notes": ["A learned potential took the relaxation's first steps, and DFT finished it. No distortion of lower symmetry was looked for, except any that an order of spins or orbitals brings, so the crystal may be unstable against one.", "The hull is built from a list of measured and predicted phases of these elements, in the same method. Most of those were relaxed by a learned potential and then loosely by DFT, which in a few left the potential's cell as it was.", "In our tests the cohesive energies of 22 transition metals missed by 0.4 eV per atom on average, and a compound carries its elements' errors in proportion.", "The states at the Fermi level are averaged over about 0.1 eV.", "A label such as Cu1 counts that element's sites, in the structure's order.", "The formation energy is relative to fcc Ca, hcp Mg, fcc Cu and diamond Ge.", "Our list of phases has no other structure of this formula, so none was compared."], "structure": {"cell": {"a": 4.136, "c": 10.321}, "sites": [["Ca", "2g", 0, 0.5, 0.265], ["Mg", "1a", 0, 0, 0], ["Cu", "1c", 0.5, 0.5, 0.5], ["Cu", "1d", 0, 0, 0.5], ["Cu", "2g", 0, 0.5, 0.8574], ["Ge", "1b", 0.5, 0.5, 0], ["Ge", "2g", 0, 0.5, 0.6282]], "relaxed_in": "r²SCAN", "before_relaxation": {"source": "a calculated one from the Alexandria database", "space_group": "P-4m2", "cell": {"a": 4.191, "c": 10.367}, "sites": [["Ca", "2g", 0, 0.5, 0.265], ["Mg", "1a", 0, 0, 0], ["Cu", "1c", 0.5, 0.5, 0.5], ["Cu", "1d", 0, 0, 0.5], ["Cu", "2g", 0, 0.5, 0.858], ["Ge", "1b", 0.5, 0.5, 0], ["Ge", "2g", 0, 0.5, 0.6281]]}}, "values": {"formation_energy_eV_per_atom": -0.353, "energy_above_hull_meV_per_atom": 52, "cohesive_energy_eV_per_atom": 3.66, "band_gap_eV": 0.0, "states_at_fermi_level_per_eV_per_atom": 0.39, "unenhanced_sommerfeld_coefficient_mJ_per_K2_per_mol_of_atoms": 0.93, "density_g_per_cm3": 5.42, "volume_Å3_per_atom": 17.65, "magnetic_order": "none", "dimensions_of_bonding": 3, "is_polar": false, "nearest_neighbours_Å": {"Cu–Ge": 2.37, "Mg–Cu": 2.54, "Ca–Ge": 3.13}, "neighbours": {"Ca": "6 Ge (4 at 3.13 and 2 at 3.43 Å), 8 Cu at 3.19 Å and 2 Mg at 3.43 Å [1 more Ge at 3.75 Å]", "Mg": "4 Cu at 2.54 Å, 4 Ge at 2.92 Å and 4 Ca at 3.43 Å [distorted cuboctahedron]", "Cu1 and Cu2": "4 Ge at 2.45 Å, 4 Cu at 2.92 Å and 4 Ca at 3.19 Å", "Cu3": "3 Ge (1 at 2.37 and 2 at 2.54 Å), 2 Mg at 2.54 Å and 4 Ca at 3.19 Å", "Ge1": "4 Cu at 2.54 Å, 4 Mg at 2.92 Å and 4 Ca at 3.43 Å [distorted cuboctahedron]", "Ge2": "5 Cu (1 at 2.37 and 4 at 2.45 Å) and 4 Ca at 3.13 Å [1 more Ca at 3.75 Å]"}, "shortest_distances_of_other_pairs_Å": {"Ge–Ge": 3.94}, "lowest_mixture_of_other_formulas": [{"formula": "CaCu2Ge2", "space_group": "I4/mmm", "share_of_atoms": 0.5, "formation_energy_eV_per_atom": -0.414, "structure_is_from": "the Materials Project"}, {"formula": "CaMgGe", "space_group": "Pnma", "share_of_atoms": 0.3, "formation_energy_eV_per_atom": -0.661, "structure_is_from": "the Materials Project"}, {"formula": "Cu", "share_of_atoms": 0.2}], "energy_above_that_mixture_meV_per_atom": 52}, "notes_on_the_results": {"notes": ["No lower state came from starting with parallel or opposed spins."]}, "run_times": {"relaxation_and_ground_state": ["The learned potential PET-MAD, first guess at the structure, which DFT may not use (10 atoms): 8 s on 4 vCPUs (AMD EPYC).", "r²SCAN single point, 11 runs (10 atoms): from 15 s (216 k-points, light settings) to 41 s (196 k-points, spin-polarised, light settings) on 4 vCPUs, summing to 4.9 min.", "r²SCAN single point, 2 runs (20 atoms, spin-polarised, light settings): 9 s (98 k-points) and 21 s (108 k-points) on 16 vCPUs (AMD EPYC).", "r²SCAN relaxation (10 atoms, 256 k-points, 4 steps): 10 s on 16 vCPUs (AMD EPYC).", "r²SCAN single point with band energies (10 atoms, 256 k-points, bands at 126 k-points): 15 s on 16 vCPUs (AMD EPYC).", "Together these used 35 vCPU-minutes."]}}